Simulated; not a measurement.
{"property": "XPS core-level shifts at a defect", "host": "diamond", "formula": "C", "space_group": "Fd-3m", "defect": "B on a site of C next to an interstitial H", "symbol": "B_C–H_i(0)", "charge": 0, "series": ["Core-level shifts of B in diamond", "Core-level shifts of the host's atoms around a guest on a site of C next to an interstitial H in diamond"], "method": "Every value is calculated by DFT, and not measured, in the plane-wave PAW program VASP 6.6.1. The cell has 216 sites, on a lattice from r²SCAN in our DFT code, with one mean-value k-point, a cutoff of 410 eV and the PAW files B_GW, C and H. The start is the lowest state of this charge in an earlier search of many sites, shapes and spins, in r²SCAN and HSE06. Its relaxation is in the meta-GGA r²SCAN, as a closed shell. That state's bonds, charges and core levels are used to choose at most three atoms, within 5.5 Å of the defect. On that structure, r²SCAN, the screened hybrid HSE06 and the GGA PBEsol give each one's binding energy as the difference of two total energies (ΔSCF), without and with a whole core hole. Its electron leaves the cell, the valence electrons relax, and the atoms and the other core electrons are held. The hole has no spin, and there is no spin–orbit coupling. Such an energy holds a constant of the PAW file, so only its shift is given, from a reference in the same supercell. Our own code aligns each cell with the perfect one by its far atoms' core levels, and takes out the potential of a charged defect's images, as Kumagai and Oba's point charges (Phys. Rev. B 89, 195205) in the crystal's calculated static permittivity. The warm-ups start from neutral atoms' density, which in a charged cell draws a harmless warning from VASP's mixer (BRMIX).", "definitions": "A positive shift is to a higher binding energy. It's that between two peaks of one sample, with one Fermi level, in the limit of few defects. A defect that moves the Fermi level also moves all the peaks together, which isn't counted. A charged defect's own potential is counted, with no screening by free carriers or by a nearby defect of the other sign. The initial-state part is from the Kohn–Sham core level in the ground state, and the screening part is the rest, which is negative where the electrons screen the hole better than at the reference. The final state is the one that an SCF with a closed shell reached, and there are no satellites, widths or intensities. Few atoms lie beside a dilute defect, so a shift doesn't show that its peak could be seen. A small v is a vacancy.", "lab_check": "This method missed its lab check, whose mark was a mean miss of 25%. On 36 shifts of a host's atom with one or two known bonds changed, r²SCAN's mean miss was 0.63 eV, or 56% of the measured shifts' mean size (59% in HSE06 and 52% in PBEsol). Of the 34 that were measured at 0.3 eV or more, it gave 33 the right sign and 1 almost no shift, but it gave the smaller shift of Si–H in silicon the wrong sign. All are lines of O, C, Si, Ge or As, so no metal's line was checked, and none was measured at a lone defect in a bulk crystal. They are of the same bond at a surface, at an interface or in a film, where its strain, screening and charge differ. Our shift was too large in 13 of the 14 where our defect was charged (mostly O–H), and too small in 15 of the 22 where it was neutral. On 6 shifts between two forms of a guest, mostly in heavily doped or implanted samples, r²SCAN's mean miss was 2.55 eV (89%), with every sign right. Most of that miss is from two shifts in SiO₂ between forms of opposite charge, which it made about 2.5 times too large.", "known_error": "In our tests in r²SCAN, a cell about twice as large moved 35 shifts at 16 charged defects by a mean 0.02 eV (1.5% of their mean size) and at most 0.08, and 12 shifts at 6 neutral ones by a mean 0.04 eV (6%) and at most 0.15, at a deep defect in silicon. A cutoff of 600 eV with harder PAW files for the light elements moved 20 shifts by a mean 0.01 eV (0.7%). Like atoms' core levels in the perfect cells differ by up to 0.04 eV, and mostly by under 0.01, so a shift of under 0.1 eV means little. Searching 61 defects again, with three times the random moves, found a lower state at 7 of their 183 stable charges (4%).", "notes": ["H has no core level.", "With one k-point, atoms that should be alike beside a deep defect in silicon can differ in their places and shifts, and the most shifted of them is the one given. This host has shown the same error.", "In our test on one pair of gas molecules, the frozen core of this PAW file for B made the B 1s shift 7% larger than all-electron ΔSCF's in PySCF."], "lines": [{"line": "B 1s", "atom": "B2", "which": "the defect's own B", "neighbours_in_r²SCAN": "1 H at 1.19 Å and 4 C at 1.53 to 1.87 Å", "against": "the line of B_C(-1) in the same crystal", "shift_eV": {"r²SCAN": 2.75, "HSE06": 2.82, "PBEsol": 2.72}, "agreement_between_methods": "The three methods agree on the sign. They span 0.10 eV, or 4% of their mean size.", "parts_in_r²SCAN_eV": {"initial_state": 2.78, "screening": -0.03}, "alignment_and_images_included_in_r²SCAN_eV": 0.66, "reference_sites_in_r²SCAN": [{"neighbours": "4 C at 1.58 Å"}]}, {"line": "C 1s", "atom": "C4", "which": "the C whose bonds the defect changes most, or one of several such, which is on or near a site of its own, 1.5 Å from the nearest part of the defect", "neighbours_in_r²SCAN": "1 B at 1.53 Å and 3 C at 1.53 Å", "against": "the line of C in the perfect crystal", "shift_eV": {"r²SCAN": -0.97, "HSE06": -1.0, "PBEsol": -0.95}, "agreement_between_methods": "The three methods agree on the sign. They span 0.05 eV, or 5% of their mean size.", "parts_in_r²SCAN_eV": {"initial_state": -1.07, "screening": 0.1}, "alignment_and_images_included_in_r²SCAN_eV": 0.01, "reference_sites_in_r²SCAN": [{"neighbours": "4 C at 1.54 Å"}]}, {"line": "C 1s", "atom": "C3", "which": "of the C at and around the defect, the one with the largest positive initial-state shift, which is on or near a site of its own, 1.1 Å from the nearest part of the defect", "neighbours_in_r²SCAN": "1 H at 1.13 Å, 3 C at 1.52 to 1.53 Å and 1 B at 1.87 Å", "against": "the line of C in the perfect crystal", "shift_eV": {"r²SCAN": 0.32, "HSE06": 0.33, "PBEsol": 0.31}, "agreement_between_methods": "The three methods agree on the sign. They span 0.02 eV, or 6% of their mean size.", "parts_in_r²SCAN_eV": {"initial_state": 0.46, "screening": -0.14}, "alignment_and_images_included_in_r²SCAN_eV": 0.01, "reference_sites_in_r²SCAN": [{"neighbours": "4 C at 1.54 Å"}]}], "structure_in_r²SCAN": {"shape": "One H lies between the sites, with 1 C at 1.13 Å and 1 B at 1.19 Å. One B lies on a 4-fold site of C, with 1 H at 1.19 Å and 4 C at 1.53 to 1.87 Å. Those two atoms are 1.19 Å apart.", "largest_force_eV_per_Å": 0.02, "triplet_above_the_closed_shell_at_this_structure_and_k_point_eV": 4.97, "nearest_and_most_shifted_atoms": {"columns": "atom, x, y and z (Å from the defect's middle), and initial-state shift (eV; B 1s and C 1s) from its own site in the perfect crystal, or for one of the defect's own atoms from its reference", "rows": ["H1 -0.126 0.126 -0.569 –", "B2 0.126 -0.126 0.569 +2.78", "C3 -0.927 0.926 -0.565 +0.46", "C4 0.972 0.879 1.353 -1.07", "C5 -0.879 -0.973 1.353 -1.07", "C6 0.986 -0.986 -0.480 -0.61", "C7 0.031 1.780 -1.398 +0.24", "C8 -1.780 -0.031 -1.398 +0.24", "C9 0.933 0.849 -2.255 +0.18", "C10 -0.849 -0.933 -2.255 +0.18", "C11 1.838 -0.053 -1.361 +0.05", "C12 0.052 -1.838 -1.361 +0.05", "C13 1.842 -0.038 2.222 -0.10", "C14 0.038 -1.843 2.222 -0.10", "C15 1.848 -1.848 0.427 -0.04", "C16 -1.738 1.738 0.430 +0.41"]}, "references": {"B_C(-1)": "One B lies on a 4-fold site of C, with 4 C at 1.58 Å."}, "primitive_cell_Å": ["0.0000 1.7799 -1.7799", "-1.7799 -1.7799 0.0000", "0.0000 1.7799 1.7799"], "supercell_matrix": [[-3, 0, 3], [-3, 0, -3], [-3, -6, -3]], "nearest_image_Å": 10.7}, "run_times": ["r²SCAN relaxation in VASP, with core levels and a triplet's single point, 2 runs (216 to 217 atoms): 220 to 262 s each on 16 vCPUs (AMD EPYC).", "r²SCAN relaxation of the perfect cell in VASP, with core levels and Bader charges (216 atoms): 156 s on 16 vCPUs (AMD EPYC).", "r²SCAN single point in VASP, and its Bader charges in critic2 (216 atoms): 141 s on 16 vCPUs (AMD EPYC).", "r²SCAN single points without a core hole and with each, in VASP, from a semilocal warm-up, 3 runs (216 to 217 atoms): 139 to 383 s each on 16 vCPUs (AMD EPYC, Intel Xeon).", "HSE06 single point without a core hole, in VASP, from a semilocal warm-up, 3 runs (216 to 217 atoms): 299 to 385 s each on 16 vCPUs (AMD EPYC).", "HSE06 single point with a core hole, in VASP, from a semilocal warm-up, 5 runs (216 to 217 atoms): 296 to 400 s each on 16 vCPUs (AMD EPYC, Intel Xeon).", "PBEsol single points without a core hole and with each, in VASP, from a semilocal warm-up, 3 runs (216 to 217 atoms): 114 to 311 s each on 16 vCPUs (AMD EPYC).", "PBEsol single point without a core hole, in VASP, from a semilocal warm-up (216 atoms): 80 s on 16 vCPUs (AMD EPYC)."]}